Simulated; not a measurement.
{"material": "amorphous SiO₂/largely crystalline HfO₂ with an oxide layer of 75% Gd and 25% Ra", "family": "dipole layers between amorphous silica and largely crystalline hafnia", "design": {"dopant": "Gd", "codopant": "Ra", "share": 25}, "added_cations_1e14_per_cm2": {"Gd": 5.44, "Ra": 1.81}, "method": "Learned potentials made this structure. NEP89 quenched the two films, and PET-MAD relaxed them, and then, with every mass set to 25 u, melted the middle of the stack at 5000 K, held it at 3200 K for 4.5 ps, cooled it to 1400 K in 9 ps and then to 100 K, and relaxed it. r²SCAN in VASP at 420 eV (PAW, Γ point, dipole correction) then relaxed it for up to 12 steps, towards 0.12 eV/Å. Atoms tagged 0 stayed where the potentials put them, and those tagged 2 moved as one body. A threshold shift is the vacuum step of a blank, which is the same stack with a layer of HfO₂, less this stack's. The learned potential is poor for open 4f shells, so it melted Y in place of Gd, and only the DFT relaxation tells the two apart. There Gd is trivalent, with its 4f electrons held in the core, so their levels are left out of the gap. Our DFT code has no PAW file of Eu, Gd or Yb with 4f in the core, so VASP calculated these cells. The undoped ones are our DFT code's.", "check_against_measurements": "This method missed its check: for six elements, differences between mean shifts were 0.32 V off, where 0.25 was allowed and predicting no change gives 0.44. That supports a large change's direction, and not its size. The other quantities are unchecked. Measured with Gd alone, in other stacks: about −0.35 V from a cap of unknown dose, though +0.11 V without the gate's silicon overlayer (Caraveo-Frescas et al., Applied Physics Letters, 2012). No measured shift was compared for Ra.", "limits": "There is no silicon channel, gate metal or fixed charge, and the layer was put at the interface by hand. The potentials have no explicit long-range electrostatics. PET-MAD's energies favour large dipoles more than r²SCAN's do, so it probably exaggerates differences between layers. The slab's free faces can set its gap. The melt's height is fixed by an assumed volume for each oxide, which the added thickness mostly repeats.", "note": "This is one small glass. Its step scatters from glass to glass by 0.6 to 1.2 V, depending on the layer, so only the mean of many is a prediction. A state's shares are of its weight inside VASP's PAW spheres, and another division would give other shares.", "zero_of_the_shifts": "The blank only adds HfO₂ to HfO₂, which should shift nothing, yet its vacuum step lies 0.26 ± 0.05 V from that of the stack with no layer, for an unknown cause. So the zero of these shifts is unsure by about that much, and those from the blank were mostly more negative than the measured ones.", "threshold_shift_of_all_cells_V": {"mean": -0.665, "standard_error": 0.073, "cells": 128, "mean_from_the_stack_with_no_layer": -0.4}, "r2SCAN": {"vacuum_step_hafnia_less_silica_eV": -1.772, "slab_gap_eV": 3.755, "highest_filled_state_shares": {"O": 0.82, "Si": 0.0, "Hf": 0.04, "Gd": 0.14, "Ra": 0.0}, "lowest_empty_state_shares": {"O": 0.14, "Si": 0.0, "Hf": 0.84, "Gd": 0.02, "Ra": 0.0}, "threshold_shift_V": 0.756, "largest_force_left_eV_per_angstrom": 0.372, "dopants": {"Gd": {"effective_coordination_number": 5.54, "oxygen_bond_angstrom": 2.316, "share_of_its_oxygens_on_Si": 0.29, "share_of_its_oxygens_on_Hf": 0.74}, "Ra": {"effective_coordination_number": 6.38, "oxygen_bond_angstrom": 2.893, "share_of_its_oxygens_on_Si": 0.38, "share_of_its_oxygens_on_Hf": 0.69}}, "Si_O_Si_bridges": 44, "oxygens_on_one_Si": 8, "O_O_bonds": 0}, "structure_from_the_learned_potentials": {"cell_angstrom": [10.5, 10.5, 29.0], "elements": "O Si O O O Si Si Si Si O O Si O O O O Si O O O O O O Si O Si O O O O O Si O O O O Si O O Si O O Si O Si Si O O O Si Si Si Si O Si Si O Si O O O Si Si O O O O O O O O O O Hf O O O Hf Hf Hf O O O Hf O O O O Hf Hf Hf Hf O Hf Hf O O O O O Hf Hf O O O Hf Hf Hf O O O O O O O Hf O O O O O O O Hf O O Hf Hf Hf O O Hf O O O O Hf O O O O O O Hf O O Gd Gd Gd O O O Ra Gd O Ra O O Gd O O Gd O", "tags": "1001110111111100000110001101011101111010101110000101000111010000011100012222111221212111111121221122212122212222111211122112121221112211221122121111111111111111111", "positions_angstrom": [[5.426, 8.859, 9.281], [4.524, 10.298, 5.725], [1.972, 4.996, 6.271], [3.352, 10.333, 9.894], [2.562, 6.041, 10.377], [3.959, 3.438, 11.535], [3.104, 3.962, 6.841], [2.983, 4.966, 13.98], [6.023, 7.755, 10.311], [0.391, 8.29, 10.538], [2.208, 0.263, 16.449], [3.002, 9.989, 11.458], [8.151, 2.572, 12.902], [9.565, 3.892, 11.118], [4.598, 0.019, 7.363], [3.506, 0.895, 5.062], [0.924, 6.164, 6.736], [7.426, 4.479, 6.118], [9.435, 8.549, 8.435], [3.415, 3.679, 13.048], [6.1, 1.052, 13.788], [1.912, 10.171, 6.666], [0.801, 6.593, 8.305], [9.848, 1.529, 6.069], [0.324, 7.392, 17.483], [7.362, 1.99, 14.225], [3.828, 8.836, 5.501], [6.723, 0.42, 11.339], [4.62, 3.964, 6.174], [0.753, 4.282, 9.236], [6.463, 6.336, 9.68], [10.311, 7.485, 9.316], [3.237, 8.404, 8.019], [4.861, 2.13, 11.615], [7.855, 5.156, 12.911], [2.891, 6.217, 12.938], [5.51, 0.818, 12.276], [7.57, 10.186, 7.318], [8.464, 1.204, 15.143], [2.565, 8.672, 6.545], [9.018, 9.946, 12.328], [9.697, 3.078, 6.476], [8.138, 3.942, 11.942], [4.841, 7.321, 11.357], [6.124, 4.763, 9.826], [2.15, 1.126, 5.945], [9.974, 0.565, 7.382], [9.91, 5.659, 6.352], [6.497, 2.114, 6.705], [2.304, 4.614, 9.61], [7.138, 0.727, 6.135], [7.999, 9.951, 11.087], [8.919, 4.444, 6.824], [8.658, 4.427, 8.442], [4.135, 9.626, 8.648], [9.733, 4.686, 9.677], [7.345, 8.448, 10.941], [3.283, 6.924, 11.538], [6.092, 4.233, 8.32], [2.616, 8.408, 11.726], [2.488, 2.455, 6.84], [8.942, 10.105, 8.2], [6.124, 3.7, 6.777], [1.508, 7.546, 6.062], [8.492, 1.073, 5.29], [7.137, 3.846, 10.685], [8.655, 0.08, 9.727], [9.48, 6.248, 9.999], [3.309, 4.565, 8.306], [6.03, 0.002, 5.189], [0.724, 1.404, 5.212], [4.795, 4.61, 10.788], [3.738, 2.948, 22.12], [5.488, 4.065, 22.402], [0.242, 5.475, 21.92], [5.482, 5.436, 23.87], [4.002, 0.071, 18.828], [7.039, 10.342, 19.33], [7.183, 3.055, 19.834], [7.241, 1.482, 23.511], [7.239, 0.225, 21.929], [0.28, 9.725, 18.185], [1.987, 0.185, 23.883], [0.591, 5.784, 16.155], [7.236, 8.199, 22.112], [3.34, 8.372, 17.609], [4.769, 6.872, 19.736], [1.74, 6.576, 19.672], [4.299, 6.993, 16.239], [3.776, 1.577, 20.061], [0.258, 5.041, 19.701], [10.397, 0.651, 19.521], [3.727, 5.476, 21.92], [8.554, 2.367, 16.869], [8.992, 4.063, 22.404], [8.985, 5.438, 23.872], [3.848, 2.269, 16.244], [7.146, 3.476, 17.903], [8.994, 0.186, 23.881], [5.489, 0.186, 23.884], [5.486, 9.316, 22.412], [3.641, 5.155, 19.621], [3.735, 0.224, 21.928], [6.229, 6.133, 16.276], [0.241, 2.948, 22.122], [3.732, 6.727, 23.505], [1.989, 4.066, 22.408], [0.251, 8.05, 19.429], [0.24, 0.226, 21.924], [0.235, 8.2, 22.115], [5.492, 2.628, 23.931], [1.981, 7.879, 23.935], [1.904, 9.165, 20.301], [9.375, 6.6, 19.725], [5.835, 1.548, 20.052], [3.74, 1.479, 23.511], [2.174, 7.099, 15.672], [9.004, 3.967, 20.271], [0.796, 4.527, 17.811], [1.991, 2.628, 23.938], [5.486, 7.876, 23.933], [10.266, 1.766, 17.692], [6.698, 0.478, 17.457], [7.234, 6.729, 23.5], [3.789, 3.119, 18.791], [7.231, 5.474, 21.916], [3.709, 8.607, 19.538], [8.987, 9.316, 22.408], [0.241, 1.477, 23.512], [9.506, 6.538, 15.299], [5.584, 9.202, 20.347], [1.373, 8.937, 16.443], [7.243, 2.949, 22.117], [8.982, 7.878, 23.932], [3.864, 5.489, 17.672], [1.972, 4.12, 20.364], [1.984, 9.316, 22.408], [3.734, 8.199, 22.121], [1.582, 4.55, 14.711], [5.585, 4.31, 20.282], [1.985, 5.436, 23.882], [8.99, 2.629, 23.938], [9.204, 9.465, 20.255], [0.235, 6.73, 23.505], [0.384, 9.297, 14.792], [1.74, 1.483, 19.582], [4.441, 0.112, 16.615], [7.002, 7.028, 19.968], [0.383, 8.91, 12.571], [9.408, 3.849, 15.93], [1.707, 0.203, 12.103], [6.819, 3.147, 15.229], [7.887, 8.84, 15.96], [7.839, 5.225, 15.045], [8.438, 1.398, 19.454], [0.648, 1.976, 13.734], [7.347, 8.508, 18.507], [4.334, 10.228, 12.369], [5.12, 3.888, 16.721], [2.626, 3.352, 10.62], [5.118, 8.73, 15.648], [1.968, 2.381, 17.492], [4.171, 5.257, 15.012]]}, "structure_after_r2SCAN": {"cell_angstrom": [10.5, 10.5, 29.0], "elements": "O Si O O O Si Si Si Si O O Si O O O O Si O O O O O O Si O Si O O O O O Si O O O O Si O O Si O O Si O Si Si O O O Si Si Si Si O Si Si O Si O O O Si Si O O O O O O O O O O Hf O O O Hf Hf Hf O O O Hf O O O O Hf Hf Hf Hf O Hf Hf O O O O O Hf Hf O O O Hf Hf Hf O O O O O O O Hf O O O O O O O Hf O O Hf Hf Hf O O Hf O O O O Hf O O O O O O Hf O O Gd Gd Gd O O O Ra Gd O Ra O O Gd O O Gd O", "tags": "1001110111111100000110001101011101111010101110000101000111010000011100012222111221212111111121221122212122212222111211122112121221112211221122121111111111111111111", "positions_angstrom": [[5.447, 8.938, 9.29], [4.524, 10.298, 5.725], [1.972, 4.996, 6.271], [3.39, 10.44, 9.84], [2.623, 6.2, 10.234], [4.11, 3.636, 11.519], [3.104, 3.962, 6.841], [3.43, 5.318, 13.905], [6.076, 7.836, 10.283], [0.412, 8.28, 10.566], [2.611, 1.183, 15.767], [3.032, 10.16, 11.414], [8.118, 2.817, 12.671], [9.689, 3.916, 11.029], [4.598, 0.019, 7.363], [3.506, 0.895, 5.062], [0.924, 6.164, 6.736], [7.426, 4.479, 6.118], [9.435, 8.549, 8.435], [3.83, 3.96, 13.083], [6.102, 1.54, 13.796], [1.912, 10.171, 6.666], [0.801, 6.593, 8.305], [9.848, 1.529, 6.069], [0.754, 8.282, 17.044], [7.44, 2.485, 14.095], [3.828, 8.836, 5.501], [6.8, 0.454, 11.502], [4.62, 3.964, 6.174], [0.825, 4.308, 9.177], [6.486, 6.488, 9.504], [10.331, 7.509, 9.324], [3.237, 8.404, 8.019], [4.987, 2.305, 11.471], [8.197, 5.49, 12.7], [2.822, 6.324, 12.764], [5.565, 1.044, 12.288], [7.57, 10.186, 7.318], [8.639, 1.733, 14.908], [2.565, 8.672, 6.545], [9.081, 9.925, 12.366], [9.697, 3.078, 6.476], [8.279, 4.19, 11.81], [4.923, 7.373, 11.346], [6.175, 4.927, 9.736], [2.15, 1.126, 5.945], [9.974, 0.565, 7.382], [9.91, 5.659, 6.352], [6.497, 2.114, 6.705], [2.345, 4.71, 9.611], [7.138, 0.727, 6.135], [8.053, 9.987, 11.132], [8.919, 4.444, 6.824], [8.658, 4.427, 8.442], [4.135, 9.626, 8.648], [9.804, 4.71, 9.602], [7.383, 8.498, 10.949], [3.33, 7.062, 11.416], [6.092, 4.233, 8.32], [2.741, 8.559, 11.634], [2.488, 2.455, 6.84], [8.942, 10.105, 8.2], [6.124, 3.7, 6.777], [1.508, 7.546, 6.062], [8.492, 1.073, 5.29], [7.225, 4.122, 10.622], [8.648, 0.093, 9.734], [9.494, 6.254, 9.955], [3.309, 4.565, 8.306], [6.03, 0.002, 5.189], [0.724, 1.404, 5.212], [4.856, 4.796, 10.69], [4.223, 4.015, 21.64], [5.973, 5.131, 21.921], [0.726, 6.542, 21.439], [5.966, 6.502, 23.39], [4.444, 1.1, 18.331], [7.546, 11.338, 18.942], [7.657, 4.072, 19.396], [7.726, 2.548, 23.031], [7.724, 1.292, 21.449], [0.889, 10.636, 17.768], [2.472, 1.252, 23.403], [1.188, 6.73, 15.792], [7.72, 9.266, 21.632], [3.795, 9.36, 17.107], [5.183, 7.918, 19.2], [2.195, 7.586, 19.21], [4.764, 7.85, 15.75], [4.228, 2.597, 19.556], [0.682, 6.04, 19.266], [10.928, 1.633, 19.017], [4.211, 6.542, 21.44], [8.857, 2.998, 16.588], [9.476, 5.13, 21.924], [9.47, 6.505, 23.391], [4.376, 3.153, 15.974], [7.699, 4.481, 17.487], [9.478, 1.253, 23.401], [5.973, 1.253, 23.404], [5.97, 10.383, 21.931], [4.052, 6.211, 19.159], [4.22, 1.291, 21.447], [6.674, 6.985, 15.973], [0.725, 4.015, 21.642], [4.216, 7.793, 23.025], [2.474, 5.133, 21.928], [0.736, 9.024, 19.01], [0.725, 1.293, 21.443], [0.719, 9.267, 21.635], [5.977, 3.695, 23.45], [2.466, 8.946, 23.454], [2.402, 10.186, 19.848], [9.844, 7.618, 19.294], [6.295, 2.594, 19.601], [4.224, 2.546, 23.031], [2.616, 8.032, 15.159], [9.469, 4.996, 19.836], [1.086, 5.477, 17.419], [2.476, 3.695, 23.458], [5.971, 8.943, 23.453], [10.717, 2.533, 17.188], [7.194, 1.537, 17.123], [7.718, 7.796, 23.02], [4.233, 4.193, 18.385], [7.716, 6.541, 21.435], [4.177, 9.661, 19.029], [9.471, 10.383, 21.927], [0.725, 2.544, 23.031], [10.212, 7.193, 14.571], [6.032, 10.247, 19.883], [1.816, 9.874, 16.039], [7.727, 4.016, 21.637], [9.466, 8.945, 23.452], [4.149, 6.492, 17.209], [2.417, 5.168, 19.913], [2.469, 10.383, 21.928], [4.219, 9.266, 21.641], [2.225, 5.034, 14.974], [6.094, 5.391, 19.792], [2.47, 6.503, 23.401], [9.474, 3.696, 23.458], [9.697, 10.52, 19.786], [0.719, 7.797, 23.024], [0.545, 10.076, 14.602], [2.202, 2.53, 19.098], [4.855, 0.988, 16.063], [7.434, 7.984, 19.475], [0.482, 8.874, 12.654], [9.718, 4.343, 15.444], [1.694, 0.29, 11.986], [7.084, 3.781, 14.978], [8.311, 9.55, 15.471], [8.351, 5.873, 14.768], [8.93, 2.444, 18.944], [0.552, 2.125, 13.441], [7.826, 9.545, 18.095], [4.326, 10.513, 12.373], [5.597, 4.811, 16.49], [2.676, 3.564, 10.755], [5.593, 9.528, 15.154], [2.352, 3.424, 16.837], [4.697, 6.029, 14.602]]}, "run_times": ["melt and quench of 2 cells with the learned potential PET-MAD, 64 runs (163 atoms): 2,218 to 5,334 s each on 4 vCPUs (AMD EPYC, Intel Xeon).", "r²SCAN relaxation in VASP, 128 runs (163 atoms): 1,166 to 4,806 s each on 16 vCPUs (AMD EPYC, Intel Xeon).", "HSE06 single point in VASP, 4 runs (163 atoms): 1,309 to 2,585 s each on 16 vCPUs (AMD EPYC, Intel Xeon)."]}